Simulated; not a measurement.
{"formula": "Nd3SbO7", "space_group": "Cmcm", "property": "infrared spectrum", "method": {"name": "r²SCAN, from the harmonic vibrations at Γ and the Born charges", "program": "our DFT code", "known_error": "In our tests of r²SCAN on 200 measured infrared and Raman lines of 41 crystals, half of the frequencies were within 1.6% and nine in ten within 7%, soft ones worst, but no intensity was compared with a measurement; none of those tests used our PAW files with 4f in the core."}, "notes": ["By symmetry, the optical modes are 8Ag + 8B1g + 5B2g + 6B3g, seen in Raman spectra alone; 9B1u + 11B2u + 9B3u, seen in infrared spectra alone; and 7Au, seen in neither.", "Only a few kinds of bond are examined in naming a mode's motion, so it may also stretch others.", "The lines are at their harmonic, transverse frequencies, and a negative one is imaginary. Stability away from Γ wasn't calculated. Intensities are areas, averaged over directions and for a mole of the formula as it's written. A relative one has the largest as 100, and is null where symmetry forbids the line. Brackets give the direction of the field that is absorbed. Only the main shares of the kinetic energy are given.", "The values leave out spin–orbit coupling.", "The remaining notes are on the crystal's structure and ground state.", "Nd is calculated as trivalent, with its 4f electrons held in the core, so their moment and levels are left out. Its PAW file is pslibrary's, regenerated with an added f projector that was set by agreement with VASP.", "The gap in r²SCAN is usually too narrow, but the 4f levels that are left out, above all Pr's and Tb's, can really lie inside a wide gap, and make the real one narrower still.", "The ground state's values with spin–orbit coupling are our DFT code's without it, plus the changes that VASP finds in r²SCAN, since our DFT code can't add it with our PAW files that hold 4f electrons in the core."], "caution": "Some of these results are doubtful; see the notes after them.", "structure": {"cell": {"a": 10.939, "b": 7.546, "c": 7.664}, "sites": [["Nd", "4a", 0, 0, 0], ["Nd", "8g", 0.2267, 0.2939, 0.25], ["Sb", "4b", 0, 0.5, 0], ["O", "4c", 0, 0.4206, 0.25], ["O", "8g", 0.1317, 0.0212, 0.25], ["O", "16h", 0.1258, 0.3144, 0.5345]], "relaxed_in": "r²SCAN", "starting_structure": "a calculated one from the Materials Project"}, "values": {"infrared_active_lines": 29, "strongest_line_cm-1": null, "as_calculated_for_the_unstable_structure": {"strongest_line_cm-1": 256, "its_intensity_km_per_mol": 1698, "total_intensity_km_per_mol": 9445, "highest_polar_longitudinal_frequency_cm-1": 732, "lines": [{"frequency_cm-1": -28, "symmetry": "B2u (∥ b)", "relative_intensity": 16, "raman_active": false, "kinetic_energy": "Nd 78%"}, {"frequency_cm-1": -26, "symmetry": "B1u (∥ c)", "relative_intensity": 0, "raman_active": false, "kinetic_energy": "Nd 93%"}, {"frequency_cm-1": 83, "symmetry": "Au", "relative_intensity": null, "raman_active": false, "kinetic_energy": "Nd 89%"}, {"frequency_cm-1": 92, "symmetry": "B3u (∥ a)", "relative_intensity": 0, "raman_active": false, "kinetic_energy": "Nd 69%, Sb 20%"}, {"frequency_cm-1": 96, "symmetry": "Ag", "relative_intensity": null, "raman_active": true, "kinetic_energy": "Nd 96%"}, {"frequency_cm-1": 107, "symmetry": "B2g", "relative_intensity": null, "raman_active": true, "kinetic_energy": "O 72%, Nd 28%"}, {"frequency_cm-1": 108, "symmetry": "B1u (∥ c)", "relative_intensity": 0, "raman_active": false, "kinetic_energy": "Nd 84%"}, {"frequency_cm-1": 113, "symmetry": "Au", "relative_intensity": null, "raman_active": false, "kinetic_energy": "Nd 90%"}, {"frequency_cm-1": 126, "symmetry": "B1g", "relative_intensity": null, "raman_active": true, "kinetic_energy": "O 61%, Nd 39%"}, {"frequency_cm-1": 128, "symmetry": "B2u (∥ b)", "relative_intensity": 17, "raman_active": false, "kinetic_energy": "Nd 81%, O 18%"}, {"frequency_cm-1": 133, "symmetry": "B1g", "relative_intensity": null, "raman_active": true, "kinetic_energy": "Nd 72%, O 28%"}, {"frequency_cm-1": 134, "symmetry": "B1u (∥ c)", "relative_intensity": 1, "raman_active": false, "kinetic_energy": "Sb 53%, O 40%"}, {"frequency_cm-1": 135, "symmetry": "Ag", "relative_intensity": null, "raman_active": true, "kinetic_energy": "Nd 98%"}, {"frequency_cm-1": 142, "symmetry": "B2u (∥ b)", "relative_intensity": 8, "raman_active": false, "kinetic_energy": "Nd 57%, Sb 29%"}, {"frequency_cm-1": 152, "symmetry": "B1u (∥ c)", "relative_intensity": 7, "raman_active": false, "kinetic_energy": "Sb 53%, Nd 38%"}, {"frequency_cm-1": 171, "symmetry": "Au", "relative_intensity": null, "raman_active": false, "kinetic_energy": "O 48%, Sb 39%"}, {"frequency_cm-1": 172, "symmetry": "B3u (∥ a)", "relative_intensity": 36, "raman_active": false, "kinetic_energy": "Nd 58%, O 35%"}, {"frequency_cm-1": 175, "symmetry": "B2g", "relative_intensity": null, "raman_active": true, "kinetic_energy": "Nd 72%, O 28%"}, {"frequency_cm-1": 176, "symmetry": "B3g", "relative_intensity": null, "raman_active": true, "kinetic_energy": "Nd 95%"}, {"frequency_cm-1": 191, "symmetry": "B1g", "relative_intensity": null, "raman_active": true, "kinetic_energy": "Nd 79%, O 21%"}, {"frequency_cm-1": 192, "symmetry": "B2u (∥ b)", "relative_intensity": 0, "raman_active": false, "kinetic_energy": "Nd 94%"}, {"frequency_cm-1": 207, "symmetry": "B3u (∥ a)", "relative_intensity": 2, "raman_active": false, "kinetic_energy": "Nd 56%, O 33%"}, {"frequency_cm-1": 236, "symmetry": "B1g", "relative_intensity": null, "raman_active": true, "kinetic_energy": "O 100%"}, {"frequency_cm-1": 251, "symmetry": "Au", "relative_intensity": null, "raman_active": false, "kinetic_energy": "O 69%, Sb 27%"}, {"frequency_cm-1": 256, "symmetry": "B1u (∥ c)", "relative_intensity": 100, "raman_active": false, "kinetic_energy": "O 84%"}, {"frequency_cm-1": 257, "symmetry": "B2u (∥ b)", "relative_intensity": 2, "raman_active": false, "kinetic_energy": "Sb 78%, O 18%"}, {"frequency_cm-1": 265, "symmetry": "Ag", "relative_intensity": null, "raman_active": true, "kinetic_energy": "O 99%"}, {"frequency_cm-1": 286, "symmetry": "B3u (∥ a)", "relative_intensity": 0, "raman_active": false, "kinetic_energy": "O 78%, Nd 22%"}, {"frequency_cm-1": 293, "symmetry": "B2u (∥ b)", "relative_intensity": 14, "raman_active": false, "kinetic_energy": "O 76%"}, {"frequency_cm-1": 293, "symmetry": "B3u (∥ a)", "relative_intensity": 73, "raman_active": false, "kinetic_energy": "O 73%, Nd 25%"}, {"frequency_cm-1": 323, "symmetry": "B1u (∥ c)", "relative_intensity": 3, "raman_active": false, "kinetic_energy": "O 62%, Sb 35%"}, {"frequency_cm-1": 336, "symmetry": "B3g", "relative_intensity": null, "raman_active": true, "kinetic_energy": "O 98%"}, {"frequency_cm-1": 337, "symmetry": "B2g", "relative_intensity": null, "raman_active": true, "kinetic_energy": "O 100%"}, {"frequency_cm-1": 337, "symmetry": "Au", "relative_intensity": null, "raman_active": false, "kinetic_energy": "O 83%, Sb 17%"}, {"frequency_cm-1": 340, "symmetry": "Au", "relative_intensity": null, "raman_active": false, "kinetic_energy": "O 97%"}, {"frequency_cm-1": 345, "symmetry": "B1g", "relative_intensity": null, "raman_active": true, "kinetic_energy": "O 90%"}, {"frequency_cm-1": 356, "symmetry": "B3u (∥ a)", "relative_intensity": 10, "raman_active": false, "kinetic_energy": "O 66%, Sb 29%"}, {"frequency_cm-1": 363, "symmetry": "B1u (∥ c)", "relative_intensity": 55, "raman_active": false, "kinetic_energy": "O 88%"}, {"frequency_cm-1": 373, "symmetry": "Ag", "relative_intensity": null, "raman_active": true, "kinetic_energy": "O 100%"}, {"frequency_cm-1": 374, "symmetry": "B3u (∥ a)", "relative_intensity": 23, "raman_active": false, "kinetic_energy": "O 97%"}, {"frequency_cm-1": 377, "symmetry": "B2g", "relative_intensity": null, "raman_active": true, "kinetic_energy": "O 100%"}, {"frequency_cm-1": 384, "symmetry": "B3g", "relative_intensity": null, "raman_active": true, "kinetic_energy": "O 99%"}, {"frequency_cm-1": 385, "symmetry": "B2u (∥ b)", "relative_intensity": 82, "raman_active": false, "kinetic_energy": "O 73%, Sb 21%"}, {"frequency_cm-1": 402, "symmetry": "Ag", "relative_intensity": null, "raman_active": true, "kinetic_energy": "O 96%"}, {"frequency_cm-1": 419, "symmetry": "B1g", "relative_intensity": null, "raman_active": true, "kinetic_energy": "O 100%"}, {"frequency_cm-1": 446, "symmetry": "B2u (∥ b)", "relative_intensity": 0, "raman_active": false, "kinetic_energy": "O 89%"}, {"frequency_cm-1": 449, "symmetry": "B3g", "relative_intensity": null, "raman_active": true, "kinetic_energy": "O 99%"}, {"frequency_cm-1": 456, "symmetry": "B2u (∥ b)", "relative_intensity": 8, "raman_active": false, "kinetic_energy": "O 94%"}, {"frequency_cm-1": 465, "symmetry": "Ag", "relative_intensity": null, "raman_active": true, "kinetic_energy": "O 99%"}, {"frequency_cm-1": 492, "symmetry": "B1g", "relative_intensity": null, "raman_active": true, "kinetic_energy": "O 100%"}, {"frequency_cm-1": 509, "symmetry": "B2u (∥ b)", "relative_intensity": 3, "raman_active": false, "kinetic_energy": "O 90%"}, {"frequency_cm-1": 518, "symmetry": "B3u (∥ a)", "relative_intensity": 7, "raman_active": false, "kinetic_energy": "O 96%"}, {"frequency_cm-1": 531, "symmetry": "Ag", "relative_intensity": null, "raman_active": true, "kinetic_energy": "O 100%"}, {"frequency_cm-1": 562, "symmetry": "B2g", "relative_intensity": null, "raman_active": true, "kinetic_energy": "O 100%", "motion": "stretches Sb–O"}, {"frequency_cm-1": 578, "symmetry": "Au", "relative_intensity": null, "raman_active": false, "kinetic_energy": "O 90%", "motion": "stretches Sb–O"}, {"frequency_cm-1": 584, "symmetry": "B1u (∥ c)", "relative_intensity": 9, "raman_active": false, "kinetic_energy": "O 91%", "motion": "stretches Sb–O"}, {"frequency_cm-1": 585, "symmetry": "B3g", "relative_intensity": null, "raman_active": true, "kinetic_energy": "O 100%", "motion": "stretches Sb–O"}, {"frequency_cm-1": 601, "symmetry": "B3u (∥ a)", "relative_intensity": 36, "raman_active": false, "kinetic_energy": "O 94%", "motion": "stretches Sb–O"}, {"frequency_cm-1": 613, "symmetry": "B2u (∥ b)", "relative_intensity": 27, "raman_active": false, "kinetic_energy": "O 93%", "motion": "stretches Sb–O"}, {"frequency_cm-1": 632, "symmetry": "B1g", "relative_intensity": null, "raman_active": true, "kinetic_energy": "O 100%", "motion": "stretches Sb–O"}, {"frequency_cm-1": 678, "symmetry": "Ag", "relative_intensity": null, "raman_active": true, "kinetic_energy": "O 100%", "motion": "stretches Sb–O"}, {"frequency_cm-1": 698, "symmetry": "B1u (∥ c)", "relative_intensity": 17, "raman_active": false, "kinetic_energy": "O 96%", "motion": "stretches Sb–O"}, {"frequency_cm-1": 758, "symmetry": "B3g", "relative_intensity": null, "raman_active": true, "kinetic_energy": "O 100%", "motion": "stretches Sb–O"}]}}, "ground_state": {"method": "r²SCAN", "program": "our DFT code", "energy_above_hull_meV_per_atom": 0, "magnetic_order_without_4f_moments": "none"}, "notes_on_the_results": {"notes": ["The second strongest line, at 385 cm⁻¹, is 82% as strong as the strongest, so a small error could make them change places. No line or strength counts as a value, since the structure is unstable.", "The Born charges, as means over directions and each element's atoms, are 4.07 for Nd, 4.83 for Sb and −2.44 for O. A line's dipole needn't follow from the mean Born charges, since their principal values run from −3.29 to −1.60 for O.", "An imaginary frequency means that in r²SCAN the crystal would distort along that vibration. Moving the atoms along the vibration at 28i cm⁻¹ would lower the space group to Amm2."]}, "run_times": {"this_property": ["Our DFT code, r²SCAN DFPT Γ-point phonons, permittivity and Born charges with their ground state (22 atoms, 36 k-points, 144-point k-mesh for the field's response in a reduced basis): 6.2 min on 16 vCPUs (AMD EPYC)."]}}